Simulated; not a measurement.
{"formula": "GaAlP2", "space_group": "P-4m2", "property": "point defect", "of": {"defect": "C on P's site"}, "method": {"name": "r²SCAN supercell at one k-point, searched from several starting structures in PBEsol, corrected for its size, and set against HSE06's band edges", "program": "VASP 6.6.1, with our DFT code for the band edges and the permittivity, and pydefect 0.10.1 for the correction", "known_error": "Twenty-four acceptors' levels were 0.26 eV from measured ones on average, and mostly too deep; formation energies were 0.5 eV off for Schottky and Frenkel pairs, nearly all in halides, and a like calculation of neutral oxygen vacancies was 0.8 eV off."}, "notes": ["Charges from +1 to −1 were calculated, in a supercell of 48 atoms whose images lie 10.2 Å apart. There, at one mean-value k-point, away from Γ, VASP relaxed eight defect structures with PBEsol, and then, with r²SCAN, the best at each charge that the defect held. A relaxation stops, often at its first step in the second functional, once it is predicted to gain under 4 meV more in the first or 8 meV in the second, and that gain is counted. One that runs out of steps may have up to 50 meV left. The size correction (after Kumagai and Oba) uses a static permittivity of 10.4 to 10.5 by axis.", "Only the nearest neighbours are listed, so longer bonds may be left out.", "The remaining notes are on the crystal's structure and ground state.", "The gap in r²SCAN is typically 20 to 30% too narrow, by our tests."], "caution": "Some of these results are doubtful; see the notes after them.", "structure": {"cell": {"a": 3.867, "c": 5.464}, "sites": [["Ga", "1a", 0, 0, 0], ["Al", "1c", 0.5, 0.5, 0.5], ["P", "2g", 0, 0.5, 0.2501]], "relaxed_in": "r²SCAN", "starting_structure": "a calculated one from the Materials Project"}, "values": {"host_band_gap_eV": 2.29, "stable_charges": [0, -1], "transition_levels": [{"charges": "0/-1", "above_valence_band_eV": 0.06, "below_conduction_band_eV": 2.23, "kind": "shallow acceptor"}], "formation_energy_with_fermi_level_at_valence_band_top_eV": {"0": 2.35, "-1": 2.41}, "formation_energy_with_fermi_level_in_mid_gap_eV": 1.27, "growth_for_these_energies": {"favours_the_defect": "most", "chemical_potentials_from_elements_at_0_K_eV": {"C": 0.0, "P": -1.05}, "in_equilibrium_with": ["elemental C", "elemental Ga", "solid AlP from the Materials Project"]}}, "ground_state": {"method": "r²SCAN", "program": "our DFT code", "energy_above_hull_meV_per_atom": 4, "magnetic_order": "none"}, "notes_on_the_results": {"notes": ["Aligned by the mean electrostatic potential, HSE06's valence-band top lies 0.29 eV below r²SCAN's, and its conduction-band bottom 0.11 eV above r²SCAN's, whose gap is 1.89 eV with the supercell's settings. Unless it is said below, a deep level stays put while those edges move, so its depth changes by that edge's shift.", "The level (0/−1) is shallow: no deeper state of its hole was found by a search that began in PBEsol, and a hydrogen-like model with a calculated band mass of 0.48 free-electron masses binds it by roughly 0.06 eV.", "At a charge of −1, it has 2 Al at 2.01 Å and 2 Ga at 2.05 Å, where P had 2 Ga at 2.37 Å and 2 Al at 2.37 Å.", "These energies put the crystal 4 meV per atom above its competing phases of other formulas, which is within the functional's error, so it is taken as level with them, which narrows the chemical potentials' range or fixes them.", "With the Fermi level at the valence-band top, the formation energy is 3.26 eV at a charge of +1. By these runs that charge is never stable, and in a larger cell the defect may not keep it.", "Another form of this crystal is 1 meV per atom lower, so this one may be unstable to a distortion that this supercell can't hold."]}, "run_times": {"this_property": ["Our DFT code, r²SCAN single point (4 atoms, 108 k-points): 3 s on 4 vCPUs (AMD EPYC 9R45).", "Our DFT code, HSE06 single point with band energies (4 atoms, 108 k-points, bands at 1 k-point): 12 s on 16 vCPUs (Intel Xeon).", "Our DFT code, r²SCAN single point with band energies (4 atoms, 216 k-points, bands at 4 k-points): 5 s on 4 vCPUs (Intel Xeon 6975P-C).", "Our DFT code, r²SCAN DFPT Γ-point phonons, permittivity and Born charges with their ground state (4 atoms, 245 k-points, 700-point k-mesh for the density and further k-points of its own for the field's response): 22 s on 4 vCPUs (Intel Xeon 6975P-C).", "pydefect, finite-size charge corrections, 7 runs: 2 to 3 s each on 4 vCPUs (AMD EPYC), summing to 18 s.", "Its runs, timed or not, include those on the perfect crystal, and any on an element, but not those behind its hull of competing phases."]}}